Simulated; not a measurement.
{"formula": "Y2AgGe3", "space_group": "Fmmm", "property": "relaxed structure and formation energy", "method": {"name": "r²SCAN", "program": "dft", "known_error": "On alloys and other crystals with few anions or none in our tests, it missed measured formation enthalpies by 0.05 eV per atom and volumes by 1.5% on average. Its competing phases and elements may have used any of our builds. Put on one zero, their energies agreed within 0.13 meV per atom in nine of ten, but about one magnetic run in fifty ended in another state."}, "notes": ["A learned potential took the relaxation's first steps, and DFT finished it. No distortion of lower symmetry was looked for, except any that an order of spins or orbitals brings, so the crystal may be unstable against one.", "The hull is built from a list of measured and predicted phases of these elements, in the same method. Most of those were relaxed by a learned potential and then loosely by DFT, which in a few left the potential's cell as it was.", "In our tests the cohesive energies of 22 transition metals missed by 0.4 eV per atom on average, and a compound carries its elements' errors in proportion.", "The states at the Fermi level are averaged over about 0.1 eV.", "A label such as Y1 counts that element's sites, in the structure's order.", "The formation energy is relative to hcp Y (ferromagnetic in r²SCAN, unlike the real metal; the moments lower that metal by about 40 meV per Y atom), fcc Ag and diamond Ge.", "Our list of phases has no other structure of this formula, so none was compared."], "values": {"formation_energy_eV_per_atom": -0.618, "energy_above_hull_meV_per_atom": 86, "cohesive_energy_eV_per_atom": 4.41, "band_gap_eV": 0.0, "states_at_fermi_level_per_eV_per_atom": 0.25, "unenhanced_sommerfeld_coefficient_mJ_per_K2_per_mol_of_atoms": 0.6, "density_g_per_cm3": 6.61, "volume_Å3_per_atom": 21.09, "magnetic_order": "none", "dimensions_of_bonding": 3, "is_polar": false, "nearest_neighbours_Å": {"Ge–Ge": 2.43, "Ag–Ge": 2.45, "Y–Ge": 3.12}, "neighbours": {"Y1": "8 Ge (4 at 3.18 and 4 at 3.19 Å) and 4 Ag at 3.19 Å", "Y2": "10 Ge (2 at 3.12, 4 at 3.14 and 4 at 3.22 Å) and 2 Ag at 3.21 Å", "Ag": "3 Ge (2 at 2.45 and 1 at 2.47 Å) and 6 Y (4 at 3.19 and 2 at 3.21 Å)", "Ge1": "2 Ge at 2.46 Å, 1 Ag at 2.47 Å and 6 Y (2 at 3.12 and 4 at 3.19 Å)", "Ge2": "2 Ge at 2.43 and 2.46 Å, 1 Ag at 2.45 Å and 6 Y (2 at 3.14, 2 at 3.18 and 2 at 3.22 Å)"}, "shortest_distances_of_other_pairs_Å": {"Y–Y": 3.92}, "lowest_mixture_of_other_formulas": [{"formula": "YAgGe", "space_group": "P-62m", "share_of_atoms": 0.5, "formation_energy_eV_per_atom": -0.72, "structure_is_from": "the Materials Project"}, {"formula": "Y3Ge5", "space_group": "Fdd2", "share_of_atoms": 0.444, "formation_energy_eV_per_atom": -0.774, "structure_is_from": "the Materials Project"}, {"formula": "Ge", "share_of_atoms": 0.056}], "energy_above_that_mixture_meV_per_atom": 86}, "structure": {"cell": {"a": 8.109, "b": 8.506, "c": 14.679}, "sites": [["Y", "8f", 0.25, 0.25, 0.25], ["Y", "8g", 0.242, 0, 0], ["Ag", "8i", 0, 0, 0.3338], ["Ge", "8i", 0, 0, 0.1656], ["Ge", "16m", 0, 0.2489, 0.4172]], "relaxed_in": "r²SCAN", "before_relaxation": {"source": "a guess, made by putting other elements into a known structure and scaling its cell", "space_group": "Fmmm", "cell": {"a": 8.244, "b": 8.462, "c": 14.608}, "sites": [["Y", "8f", 0.25, 0.25, 0.25], ["Y", "8g", 0.2418, 0, 0], ["Ag", "8i", 0, 0, 0.3328], ["Ge", "8i", 0, 0, 0.1705], ["Ge", "16m", 0, 0.239, 0.4144]]}}, "notes_on_the_results": {"notes": ["No lower state came from starting with parallel spins.", "Its electrons could fill whole bands, but these overlap the next by at least 0.80 eV."]}, "run_times": {"relaxation_and_ground_state": ["The learned potential PET-MAD, first guess at the structure, which DFT may not use (12 atoms): 10 s on 4 vCPUs (AMD EPYC).", "r²SCAN single point, 4 runs (12 atoms): from 13 s (144 k-points, light settings) to 20 s (144 k-points, spin-polarised, light settings) on 4 vCPUs (AMD EPYC), summing to 67 s.", "r²SCAN single point (12 atoms, 360 k-points): 10 s on 16 vCPUs (AMD EPYC).", "r²SCAN relaxation (12 atoms, 189 k-points, 6 steps): 15 s on 16 vCPUs (AMD EPYC).", "r²SCAN single point with band energies (12 atoms, 192 k-points, bands at 160 k-points): 15 s on 16 vCPUs (Intel Xeon).", "Together these used 16 vCPU-minutes."]}}